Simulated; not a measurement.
{"formula": "NaTl2RhCl6", "space_group": "Fm-3m", "property": "orbital make-up of the electronic states", "method": {"name": "r²SCAN+rVV10, with Löwdin's projections of the states", "program": "our DFT code", "known_error": "In our tests on 61 crystals, our DFT code and VASP agreed within 0.05 eV on a centre and 1 point on a share nine times in ten, but another choice of orbitals often changes a share by 10 to 60% of itself, and typically moves a centre by 0.1 eV, or by 0.3 for an early metal's d and 0.7 for a metal's p."}, "notes": ["Our DFT code projects the states on free atoms' orbitals, made orthogonal by Löwdin's method, and our own script averages over energy, so counts and shares are approximate.", "A shell's centre is the mean energy of the middle 80% of its filled states, over all its element's atoms, and its marks are the means around their 10% and 90% points. Its count includes its share of the bonds, so a formally empty shell has one too.", "Energies are from the valence-band top, and states are counted down to −12 eV, or −17 for Tl 6s, Tl 6p and Cl 3p. A shell may have gaps between its marks, so its centre is a mean and needn't be a level. Weight in a distant band can pull a mark far out, and the centre too.", "The shares of the highest filled and the lowest empty state are means over any states that are degenerate with them. Those within 0.3 eV can differ, since a flatter band nearby can outweigh that state.", "The rest of the states lies in shells that aren't named, such as most elements' outer s, or in no orbital, as between the atoms. Most metals' empty p shells aren't projected on, so their neighbours' counts and shares take in part of that weight.", "These states are calculated without spin–orbit coupling, which would split Tl 6p.", "The remaining notes are on the crystal's structure and ground state.", "In our tests on compounds of Rh, Ir, Pd, Pt or Au with oxygen or a halogen, the gap in r²SCAN+rVV10 was typically 30 to 50% narrower than HSE06's, which may itself be too wide."], "values": {"filled_shells": {"Tl 6s": {"electrons_per_atom": 2.0, "centre_eV": -3.37, "lower_mark_eV": -4.8, "upper_mark_eV": -1.1}, "Tl 6p": {"electrons_per_atom": 0.7, "centre_eV": null, "lower_mark_eV": null, "upper_mark_eV": -0.7}, "Rh 4d": {"electrons_per_atom": 7.6, "centre_eV": -2.12, "lower_mark_eV": -4.6, "upper_mark_eV": -0.1}, "Cl 3p": {"electrons_per_atom": 5.4, "centre_eV": -2.43, "lower_mark_eV": -4.5, "upper_mark_eV": -0.8}}, "shares_within_0.3_eV_of_the_valence_band_top_percent": {"Rh 4d": 56, "Cl 3p": 38, "Tl 6s": 3, "Tl 6p": 2, "the rest": 1}, "shares_within_0.3_eV_of_the_conduction_band_bottom_percent": {"Rh 4d": 53, "Cl 3p": 32, "the rest": 15}, "shares_of_the_highest_filled_state_percent": {"Rh 4d": 51, "Cl 3p": 43, "Tl 6s": 6, "the rest": 1}, "shares_of_the_lowest_empty_state_percent": {"Rh 4d": 54, "Cl 3p": 27, "the rest": 18}}, "structure": {"cell": {"a": 9.951}, "sites": [["Na", "4a", 0, 0, 0], ["Tl", "8c", 0.25, 0.25, 0.25], ["Rh", "4b", 0.5, 0.5, 0.5], ["Cl", "24e", 0.2655, 0, 0]], "relaxed_in": "r²SCAN+rVV10", "starting_structure": "a calculated one from the Alexandria database"}, "ground_state": {"method": "r²SCAN+rVV10", "program": "our DFT code", "energy_above_hull_meV_per_atom": 27, "magnetic_order": "none"}, "notes_on_the_results": {"notes": ["Part of Tl 6p lies far down, among the s bands, which pull its lower mark down to −14.8 eV, and can pull its centre too, which comes out at −4.68 eV, so neither is given as a value."]}, "run_times": {"this_property": ["Our DFT code, r²SCAN+rVV10 single point with density of states (10 atoms, 5×5×5 k-mesh, 10×10×10 k-mesh for the density of states): 11 s on 16 vCPUs (Intel Xeon)."]}}